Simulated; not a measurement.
{"series": "Capture at the levels of Zn_In in crystalline InGaZnO₄, with Ga and Zn ordered in rows", "what_changes": "the charge", "about": "These values are gathered from the members' own records, and the series may have further members that aren't given here. A pair of members is compared in the methods that have both. The methods disagree on it if two put it in opposite orders, each by more than any stated margin, and it's otherwise too close to tell if one is within that margin. Signs are counted likewise. A percentage is null where the mean size is within the margin. Agreement between methods doesn't show that they're right.", "quantities": [{"quantity": "the level above the valence band, in eV", "methods_and_checks": ["DFT, in supercells of 120 to 224 sites, with the screened hybrid HSE06, r²SCAN with 1/ε∞ of exact exchange (DD-r²SCAN), the middle-range hybrid HISS and plain r²SCAN. Each has its own band edges and its own curves, along the line between the two charges' minima. A small v is a vacancy. HSE06's levels passed their lab check, missing 55 measured ones, mostly in Si, Ge and GaN, by 0.13 eV on average (10% of the gap), while HISS's and r²SCAN's failed it. HSE06's differences within a host missed by 0.14 eV, nearly their own mean size, its only three in oxides were about 0.4 eV too shallow, and no gate oxide or silicon nitride was checked."], "members": [{"member": "(+1/0)", "note": "It lies on site 1 of In's 2 kinds (6 O at a mean 2.19 Å in the crystal).", "HSE06": 0.14}, {"member": "(0/-1)", "note": "It lies on site 1 of In's 2 kinds (6 O at a mean 2.19 Å in the crystal). Its own record has further notes.", "HSE06": 0.54, "r²SCAN": 0.22}]}, {"quantity": "the mean of the two charges' relaxation energies, in eV", "methods_and_checks": ["DFT, in supercells of 120 to 224 sites, with the screened hybrid HSE06, r²SCAN with 1/ε∞ of exact exchange (DD-r²SCAN), the middle-range hybrid HISS and plain r²SCAN. Each has its own band edges and its own curves, along the line between the two charges' minima. A small v is a vacancy. These missed their lab check: 20 in HSE06, mostly in GaN, were too large by 0.17 eV on average (53% of their mean), as an offset and not a factor, though changes within a host were good to 28%."], "members": [{"member": "(+1/0)", "note": "It lies on site 1 of In's 2 kinds (6 O at a mean 2.19 Å in the crystal). HSE06's rests on an extended curve.", "HSE06": 0.59}, {"member": "(0/-1)", "note": "It lies on site 1 of In's 2 kinds (6 O at a mean 2.19 Å in the crystal). Its own record has further notes. HSE06's and r²SCAN's rest on an extended curve.", "HSE06": 0.61, "r²SCAN": 0.41}]}, {"quantity": "the classical barrier to capturing an electron, in eV, where the level is in the gap and the curves give one under 2.5", "methods_and_checks": ["DFT, in supercells of 120 to 224 sites, with the screened hybrid HSE06, r²SCAN with 1/ε∞ of exact exchange (DD-r²SCAN), the middle-range hybrid HISS and plain r²SCAN. Each has its own band edges and its own curves, along the line between the two charges' minima. A small v is a vacancy. These missed their lab check: half of 16 in HSE06 were 0.12 to 2.3 eV where the measured activation energy is under 0.09, so a high one doesn't show that the real capture is slow."], "members": [{"member": "(+1/0)", "note": "It lies on site 1 of In's 2 kinds (6 O at a mean 2.19 Å in the crystal)."}, {"member": "(0/-1)", "note": "It lies on site 1 of In's 2 kinds (6 O at a mean 2.19 Å in the crystal). Its own record has further notes."}]}, {"quantity": "the classical barrier to capturing a hole, in eV, where the level is in the gap and the curves give one under 2.5", "methods_and_checks": ["DFT, in supercells of 120 to 224 sites, with the screened hybrid HSE06, r²SCAN with 1/ε∞ of exact exchange (DD-r²SCAN), the middle-range hybrid HISS and plain r²SCAN. Each has its own band edges and its own curves, along the line between the two charges' minima. A small v is a vacancy. These missed their lab check: half of 16 in HSE06 were 0.12 to 2.3 eV where the measured activation energy is under 0.09, so a high one doesn't show that the real capture is slow."], "members": [{"member": "(+1/0)", "note": "It lies on site 1 of In's 2 kinds (6 O at a mean 2.19 Å in the crystal).", "HSE06": 0.08}, {"member": "(0/-1)", "note": "It lies on site 1 of In's 2 kinds (6 O at a mean 2.19 Å in the crystal). Its own record has further notes. HSE06's and r²SCAN's rest on an extended curve.", "HSE06": 0.0, "r²SCAN": 0.02}]}]}